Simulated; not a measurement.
{"formula": "AgAlSiSe4", "space_group": "I-4", "property": "point defect", "of": {"defect": "P on Si's site"}, "method": {"name": "HSE06 supercell at one k-point, with the atoms held where r²SCAN+rVV10 left them after a search in PBEsol, and corrected for its size", "program": "VASP 6.6.1, with our DFT code for the band gap and the permittivities, and pydefect 0.10.1 for the correction"}, "notes": ["Charges from +1 to −1 were calculated, in a supercell of 56 atoms whose images lie 11.5 Å apart. There, at one mean-value k-point, away from Γ, VASP relaxed nine defect structures with PBEsol, and then, with r²SCAN+rVV10, the best at each charge that the defect held. A relaxation stops, often at its first step in the second functional, once it is predicted to gain under 4 meV more in the first or 8 meV in the second, and that gain is counted. One that runs out of steps may have up to 50 meV left. The size correction (after Kumagai and Oba) uses a static permittivity of 8.5 to 8.7 by axis.", "Only the nearest neighbours are listed, so longer bonds may be left out.", "The remaining notes are on the crystal's structure and ground state.", "r²SCAN+rVV10 puts Cu's and Ag's filled d levels too high, so such a compound's gap is typically 0.6 to 1.1 eV too narrow, and can close."], "caution": "Some of these results are doubtful; see the notes after them.", "structure": {"cell": {"a": 5.766, "c": 10.184}, "sites": [["Ag", "2a", 0, 0, 0], ["Al", "2c", 0, 0.5, 0.25], ["Si", "2b", 0, 0, 0.5], ["Se", "8g", 0.2166, 0.2304, 0.6354]], "relaxed_in": "r²SCAN+rVV10", "starting_structure": "a guess, made by putting other elements into a structure that a learned potential had relaxed, and scaling its cell"}, "values": {"host_band_gap_eV": 2.94, "stable_charges": [1, 0, -1], "transition_levels": [{"charges": "+1/0", "above_valence_band_eV": 1.7, "below_conduction_band_eV": 1.24}, {"charges": "0/-1", "above_valence_band_eV": 1.89, "below_conduction_band_eV": 1.05}]}, "ground_state": {"method": "r²SCAN+rVV10", "program": "our DFT code", "energy_above_hull_meV_per_atom": 0, "magnetic_order": "none"}, "notes_on_the_results": {"notes": ["VASP then ran HSE06 on three of the defect's structures and on the perfect cell, with the atoms held. Those are the states that were stable in r²SCAN or might become so, and the hybrid hasn't tested any other charge. The valence-band top is the perfect cell's highest level, moved by r²SCAN's step from its k-point to the true top, and the gap of 2.9 eV is HSE06's by our DFT code.", "As the Fermi level rises through the gap, the defect's charge goes from +1 to 0, then −1. (+1/0) lies 1.70 eV above the valence-band top and 1.24 eV below the conduction-band bottom. (0/−1) lies 1.89 eV above the valence-band top and 1.05 eV below the conduction-band bottom.", "Counting from the valence-band top, the study from r²SCAN+rVV10's energies, in the same gap, has (+1/0) at 1.56 eV; (0/−1) at 1.85 eV.", "At a charge of +1, it has 4 Se at 2.26 Å, where Si had 4 Se at 2.29 Å. At a charge of 0, with one unpaired electron and 77% of the atoms' spin on three Se and one P, it has 4 Se at 2.32 to 2.41 Å, where Si had 4 Se at 2.29 Å. At a charge of −1, it has 4 Se at 2.35 to 2.66 Å, where Si had 4 Se at 2.29 Å.", "The charge 0 is stable by only 0.09 eV, which is within this method's error, so it may not be stable at all. HSE06 often makes so wide a gap too narrow, by a few tenths of an eV or, in the widest, by over 2 eV, so levels may lie further from one edge or both than is given, and one just inside the true gap may be missed."], "on_the_method": {"known_error": "Twenty donors' levels were 0.13 eV from measured ones on average, but the eight deeper than 0.1 eV were 0.3 off and the worst 1.2."}}, "run_times": {"this_property": ["Our DFT code, r²SCAN single point, 2 runs (7 atoms): 13 s (245 k-points) and 14 s (4×4×4 k-mesh) on 4 vCPUs (AMD EPYC).", "Our DFT code, r²SCAN single point with band energies, 2 runs (7 atoms, 4×4×4 k-mesh): 12 s (bands at 19 k-points) and 20 s (bands at 63 k-points) on 4 vCPUs (AMD EPYC).", "Our DFT code, HSE06 single point with band energies (7 atoms, 4×4×4 k-mesh, bands at 4 k-points): 25 s on 16 vCPUs (AMD EPYC).", "Our DFT code, r²SCAN single point with band energies (7 atoms, 5×5×5 k-mesh, bands at 4 k-points): 6 s on 4 vCPUs (AMD EPYC).", "Our DFT code, r²SCAN DFPT Γ-point phonons, permittivity and Born charges with their ground state (7 atoms, 5×5×5 k-mesh, further k-points of its own for the field's response): 29 s on 16 vCPUs (Intel Xeon).", "pydefect, finite-size charge corrections, 10 runs: 2 to 3 s each on 4 vCPUs, summing to 22 s.", "Its runs, timed or not, include those on the perfect crystal, and the semilocal search for the defect's structures."]}}